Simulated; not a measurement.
{"reaction": "Sc(hfac)3 → Sc(hfac)2 + hfac", "what": "Loss of hfac from tris(hexafluoroacetylacetonato)scandium as a radical, in the gas", "ligands": {"hfac": "hexafluoroacetylacetonato"}, "about": "Each species is calculated as one uncharged molecule in vacuum, in its lowest form found, whatever its form in a real solid, liquid or vapour. Molecules are chosen to fill series, and some have never been made.", "series": ["Loss of hfac from M(hfac)3 as a radical, in the gas", "Loss of X from ScX3 as a radical, in the gas"], "method": {"program": "The DFT code, in Gaussian basis sets, with all electrons and scalar relativity (X2C).", "structures": "Shapes, conformers and spins were searched with the learned potential OrbMol-v2. The lowest few of each spin were then relaxed in PBE0-D3(BJ), which also gave the harmonic vibrations. That used x2c-TZVPPall on C and H, and the energies' basis on other atoms.", "energies": "Single points on those structures, each with a search for lower electronic states, in x2c-TZVPPall (quadruple zeta from K on) with added diffuse functions, and with no counterpoise correction. Open shells are unrestricted, and so is a singlet where that lowers it. Each species has the spin that is lowest in ωB97M-V, which is the main method. ωB97M(2) is a double hybrid. Its second-order term can fail badly for a partly filled d shell, above all in the first row.", "thermal_terms": "An ideal gas at 1 bar, of rigid rotors with PBE0-D3(BJ)'s unscaled harmonic vibrations. The entropy of modes under about 100 cm⁻¹ is damped by Grimme's formula. Only one conformer counts, so entropies and free energies of floppy molecules are rough. All the methods share these terms, and the spin–orbit shift.", "charges_and_bond_orders": "Intrinsic charges and spin populations come from the DFT code's own form of intrinsic atomic orbitals, and bond orders are Wiberg–Mayer indices in similar orbitals.", "spin_orbit_coupling": "Only degenerate radicals' first-order lowering is counted, from their PBE0 orbitals, or for a free atom from the DFT code's built-in PBE atom."}, "check_against_measurements": "This reaction counts as unchecked, as the check had too few cases like it. On 30 measured transition metals' bond enthalpies (nearly all to F, Cl or methyl, and none of them to Zr or Hf), ωB97M-V is off by a mean of 18 kJ/mol (4.8%), and passes the marks that were set beforehand.", "check_of_the_search": "Of 139 random reactions that were searched again, with 2.5 times the effort and other random starts, 0 of 263 species and 2 of 32 saddles came out over 4 kJ/mol lower. The largest fall in a barrier was 41 kJ/mol (13%). The reaction enthalpies moved by a mean of 0.1 kJ/mol (0.04%). That leaves out 1 whose repeat hadn't ended.", "doubts": ["Some of these results are doubtful; see the notes after them."], "products_less_reactants": {"enthalpy_at_298_K_kJ_per_mol": {"ωB97M-V": 474.4, "PBE0-D3(BJ)": 423.2, "r²SCAN-D4": 410.2, "ωB97M(2)": 480.8}, "agreement": "The 4 values agree on its sign. They span 71 kJ/mol, or 15% of ωB97M-V's.", "its_parts_kJ_per_mol": {"ωB97M-V electronic energy": 491.5, "spin–orbit shift": 0.0, "PBE0-D3(BJ) zero-point energy": -16.7, "heating to 298 K": -0.3}, "PBE0-D3(BJ)_entropy_at_298_K_J_per_mol_K": 218, "ωB97M-V_Gibbs_energy_at_1_bar_kJ_per_mol": {"298 K": 409, "500 K": 362, "700 K": 315}, "D3(BJ)_dispersion's_part_of_PBE0's_value_kJ_per_mol": 20.8}, "the_broken_bond_in_PBE0-D3(BJ)": {"ligand": "hfac", "binds": "by 2 of its 2 possible donor atoms", "distances_Å": {"Sc–O": [2.088, 2.089]}, "sum_of_those_bonds'_orders": 0.83, "ligand's_intrinsic_charge_e": -0.5, "ligand's_Bader_charge_e": -0.74, "electronic_energy_to_part_the_unrelaxed_fragments_kJ_per_mol": 573, "their_relaxation_afterwards_kJ_per_mol": {"the rest": -100, "the ligand": -33}}, "ceilings_on_the_rate": {"method": "A rough ceiling, as no path was searched: the equilibrium constant, times the rate at which the two products would rejoin if every collision of hard spheres 5 Å across did so, and at most kT/h. A barrier to rejoining, a change of spin or the need to line up makes the real rate lower, perhaps by powers of ten. It's the forward rate alone, in the high-pressure limit, so a small molecule at a reactor's pressure can be far slower, and a surface far faster. The rates aren't checked against measurements, and an error of 10 kJ/mol changes one 8-fold at 300 °C. The methods share their entropies, whose error can be tenfold too, and isn't in the spread.", "200 °C": {"log10_of_the_rate_per_s": {"ωB97M-V": -31.2, "PBE0-D3(BJ)": -25.5, "r²SCAN-D4": -24.1, "ωB97M(2)": -31.9}, "spread_across_methods_in_powers_of_ten": 7.8, "in_ωB97M-V": {"set_by": "the products' parting", "ΔH_kJ_per_mol": 473, "log10_of_the_prefactor_of_exp(−ΔH/RT)_per_s": 21.1}}, "300 °C": {"log10_of_the_rate_per_s": {"ωB97M-V": -22.0, "PBE0-D3(BJ)": -17.3, "r²SCAN-D4": -16.1, "ωB97M(2)": -22.6}, "spread_across_methods_in_powers_of_ten": 6.4, "in_ωB97M-V": {"set_by": "the products' parting", "ΔH_kJ_per_mol": 473, "log10_of_the_prefactor_of_exp(−ΔH/RT)_per_s": 21.1}}, "400 °C": {"log10_of_the_rate_per_s": {"ωB97M-V": -15.5, "PBE0-D3(BJ)": -11.5, "r²SCAN-D4": -10.5, "ωB97M(2)": -16.0}, "spread_across_methods_in_powers_of_ten": 5.5, "in_ωB97M-V": {"set_by": "the products' parting", "ΔH_kJ_per_mol": 472, "log10_of_the_prefactor_of_exp(−ΔH/RT)_per_s": 21.1}}}, "species": [{"species": "Sc(hfac)3", "name": "tris(hexafluoroacetylacetonato)scandium", "formula": "C15H3F18O6Sc", "spin": "singlet", "starts_relaxed": {"by the learned potential": 32, "by DFT, until clearly higher": 2}, "in_PBE0-D3(BJ)": {"bonds_to_the_centre": [{"ligand": "hfac", "count": 3, "binds": "by 2 of its 2 possible donor atoms", "distances_Å": {"Sc–O": [2.088, 2.089]}, "sum_of_those_bonds'_orders": 0.83, "ligand's_intrinsic_charge_e": -0.5}], "angles_degrees": {"O–Sc–O": [81, 92, 93, 95, 96, 169, 170]}, "centre's_charge_e": {"intrinsic": 1.5, "Bader": 2.23}, "dipole_moment_D": 0.01, "highest_filled_level_eV": -8.34, "orbital_gap_eV": 4.77, "zero_point_energy_kJ_per_mol": 531.1, "entropy_at_298_K_J_per_mol_K": 959, "strongest_harmonic_infrared_bands_[cm⁻¹,km/mol]": [[1206, 1222], [1244, 1691], [1278, 1548], [1525, 583], [1699, 1751]], "atoms_Å": "Sc 0.000 0.000 0.000; F -1.930 -2.126 -3.789; C -0.727 -1.615 -4.044; F -0.890 -0.439 -4.645; F -0.101 -2.431 -4.890; C 0.047 -1.429 -2.730; O -0.516 -0.666 -1.911; C 1.256 -2.093 -2.552; C 1.964 -1.943 -1.365; C 3.298 -2.686 -1.186; F 3.226 -3.501 -0.137; F 3.622 -3.411 -2.255; F 4.276 -1.808 -0.969; O 1.635 -1.244 -0.379; H 1.642 -2.725 -3.333; F -3.705 -2.928 2.745; C -2.476 -2.894 2.233; F -2.360 -3.898 1.365; F -1.609 -3.093 3.223; C -2.172 -1.562 1.530; O -1.021 -1.497 1.039; C -3.151 -0.576 1.487; C -2.896 0.630 0.844; C -3.991 1.708 0.806; F -4.306 1.989 -0.456; F -3.548 2.822 1.386; F -5.101 1.326 1.436; O -1.835 0.963 0.268; H -4.108 -0.748 1.949; F 2.751 4.678 -0.627; C 2.034 3.725 -1.220; F 0.977 4.295 -1.792; F 2.783 3.175 -2.174; C 1.574 2.640 -0.233; O 0.896 1.728 -0.760; C 1.931 2.743 1.107; C 1.531 1.765 2.011; C 1.929 1.899 3.489; F 2.648 0.844 3.862; F 0.835 1.951 4.246; F 2.648 2.996 3.723; O 0.852 0.743 1.757; H 2.519 3.580 1.444"}}, {"species": "Sc(hfac)2", "name": "bis(hexafluoroacetylacetonato)scandium", "formula": "C10H2F12O4Sc", "spin": "doublet", "⟨S²⟩_in_ωB97M-V": 0.771, "starts_relaxed": {"by the learned potential": 32, "by DFT, until clearly higher": 3}, "in_PBE0-D3(BJ)": {"bonds_to_the_centre": [{"ligand": "hfac", "count": 1, "binds": "by 2 of its 2 possible donor atoms", "distances_Å": {"Sc–O": [1.97, 1.97]}, "sum_of_those_bonds'_orders": 1.27, "ligand's_intrinsic_charge_e": -0.77}, {"ligand": "hfac", "count": 1, "binds": "by 2 of its 2 possible donor atoms", "distances_Å": {"Sc–O": [2.003, 2.003]}, "sum_of_those_bonds'_orders": 1.12, "ligand's_intrinsic_charge_e": -0.67}], "angles_degrees": {"O–Sc–O": [87, 89, 121]}, "centre's_charge_e": {"intrinsic": 1.45, "Bader": 2.07}, "centre's_intrinsic_spin_population": 0.27, "dipole_moment_D": 1.05, "highest_filled_level_eV": -5.52, "orbital_gap_eV": 1.52, "zero_point_energy_kJ_per_mol": 347.3, "entropy_at_298_K_J_per_mol_K": 716, "strongest_harmonic_infrared_bands_[cm⁻¹,km/mol]": [[442, 877], [917, 1413], [1190, 1868], [1269, 4666], [1278, 999]], "atoms_Å": "Sc 0.000 0.000 0.000; F 0.811 -0.907 4.498; C -0.068 -1.731 3.920; F -1.012 -2.016 4.817; F 0.578 -2.865 3.630; C -0.639 -1.105 2.663; O 0.254 -0.817 1.774; C -2.003 -0.886 2.538; C -2.575 -0.316 1.409; C -4.075 -0.101 1.327; F -4.588 -0.763 0.286; F -4.355 1.194 1.156; F -4.706 -0.515 2.426; O -1.936 0.074 0.357; H -2.647 -1.171 3.354; F 2.625 -0.837 -4.589; C 1.819 -1.370 -3.672; F 0.700 -1.762 -4.282; F 2.417 -2.455 -3.176; C 1.492 -0.389 -2.551; O 0.718 -0.871 -1.655; C 2.024 0.894 -2.570; C 1.756 1.824 -1.574; C 2.367 3.218 -1.645; F 3.121 3.447 -0.568; F 1.406 4.143 -1.675; F 3.131 3.381 -2.725; O 1.017 1.637 -0.547; H 2.666 1.178 -3.387"}}, {"species": "hfac", "name": "the neutral radical of the hexafluoroacetylacetonato ligand", "formula": "C5HF6O2", "smiles": "[O]C(=CC(=O)C(F)(F)F)C(F)(F)F", "spin": "doublet", "⟨S²⟩_in_ωB97M-V": 0.775}], "notes_on_the_results": {"doubts": ["Without the double hybrid the functionals' values of the reaction energy still span 64 kJ/mol, and no CCSD(T) decides between them.", "The DFT code warned of Sc(hfac)2 in r²SCAN-D4 (changed spin), so that method's value is less sure."]}, "run_times": ["search over shapes, conformers and spins, with the learned potential OrbMol-v2, 3 runs (14 to 43 atoms): 67 to 430 s each on 4 vCPUs (AMD EPYC).", "PBE0-D3(BJ) relaxations and vibrations, in the DFT code (43 atoms): 1,069 s on 32 vCPUs (AMD EPYC).", "single points in four functionals, with PBE0's charges and bond orders, in the DFT code (43 atoms): 569 s on 32 vCPUs (AMD EPYC).", "PBE0-D3(BJ) relaxations and vibrations, in the DFT code (29 atoms): 7,442 s on 16 vCPUs (AMD EPYC).", "single points in four functionals, with PBE0's charges and bond orders, in the DFT code (29 atoms): 832 s on 16 vCPUs (AMD EPYC).", "PBE0-D3(BJ) relaxations and vibrations, in the DFT code (14 atoms): 222 s on 8 vCPUs (AMD EPYC).", "single points in four functionals, with PBE0's charges and bond orders, in the DFT code (14 atoms): 73 s on 8 vCPUs (AMD EPYC).", "PBE0-D3(BJ) single points of the two unrelaxed fragments, in the DFT code (29 atoms): 96 s on 16 vCPUs (AMD EPYC)."]}